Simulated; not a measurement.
{"formula": "Mo2MnGaN", "space_group": "P4/mmm", "property": "magnetic ground state among collinear orders", "method": {"name": "r²SCAN", "program": "dft", "known_error": "On metals of V to Ni other than oxides and halides in our tests, it told rightly whether a magnet has a net moment or is an antiferromagnet in 82 of 96, made strong magnets' net moments 14% too large on average, and gave moments to 13 of 22 that have no magnetic order. Its competing phases and elements may have used any of our builds. Put on one zero, their energies agreed within 0.13 meV per atom in nine of ten, but about one magnetic run in fifty ended in another state."}, "notes": ["The moments are spins alone, and a site's is that within a sphere whose radius is about 0.4 of its atom's shortest bond.", "Moments that are too large can reverse the polarisation's sign, as they do in iron.", "In our tests r²SCAN made most magnetic metals' net moments too large, a few by over half. A weak moment can be several times too large, and even a large one may not be real."], "caution": "Some of these results are doubtful; see the notes after them.", "values": {"magnetic_order": "ferromagnetic", "kind_of_order_is_decided_in_this_method": true, "net_moment_μB_per_formula_unit": 2.07, "magnetisation_T": 0.37, "site_moments_μB": {"Mo": -0.3, "Mn": 2.72, "N": -0.03}, "spin_polarisation_at_fermi_level_percent": -21, "list_of_orders": [{"order": "parallel spins", "energy_meV_per_magnetic_atom": 0}, {"order": "spins opposed in none of the Mn–Mn pairs at 3.82 Å and half at 4.13 Å", "energy_meV_per_magnetic_atom": 17.4}, {"order": "spins opposed in all of the Mn–Mn pairs at 3.82 Å and all at 4.13 Å", "energy_meV_per_magnetic_atom": 20}, {"order": "spins opposed in half of the Mn–Mn pairs at 3.82 Å and all at 4.13 Å", "energy_meV_per_magnetic_atom": 75}]}, "structure": {"cell": {"a": 4.133, "c": 3.823}, "sites": [["Mo", "2e", 0, 0.5, 0.5], ["Mn", "1a", 0, 0, 0], ["Ga", "1c", 0.5, 0.5, 0], ["N", "1b", 0, 0, 0.5]], "relaxed_in": "r²SCAN", "starting_structure": "a calculated one from the Alexandria database"}, "ground_state": {"method": "r²SCAN", "program": "dft", "energy_above_hull_meV_per_atom": 128}, "notes_on_the_results": {"notes": ["By their coarse meshes of k-points, the list's energies can be several meV off.", "The polarisation is averaged over about 0.1 eV, and is negative since it favours the minority spin.", "The pairs that N bridges at over 140° are Mn–N–Mn at 3.82 Å (180°), all parallel; and Mo–N–Mo at 4.13 Å (180°), all parallel. The opposed moments on Mo are too small to count in the order's name, and over 0.5 μB they would make it ferrimagnetic.", "This is the lowest state found from eight collinear starts. The list's distances and energies, per Mn, are from rougher runs with fewer k-points, on the structure relaxed from parallel spins. With the two compared states relaxed and with the full k-points, the best other state lies 11.3 meV per Mn higher. The list leaves out further states, from +148 up."]}}